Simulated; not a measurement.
{"formula": "Ag2S2O7", "space_group": "C2/m", "property": "relaxed structure and formation energy", "method": {"name": "r²SCAN", "program": "dft", "known_error": "On oxides and halides in our tests, it missed measured formation enthalpies by 0.07 eV per atom and volumes by 1% on average. Its competing phases and elements may have used any of our builds. Put on one zero, their energies agreed within 0.13 meV per atom in nine of ten, but about one magnetic run in fifty ended in another state."}, "notes": ["A learned potential took the relaxation's first steps, and DFT finished it. No distortion of lower symmetry was looked for, except any that an order of spins or orbitals brings, so the crystal may be unstable against one.", "The hull is built from a list of measured and predicted phases of these elements, in the same method. Most of those were relaxed by a learned potential and then loosely by DFT, which in a few left the potential's cell as it was.", "In our tests the cohesive energies of 22 transition metals missed by 0.4 eV per atom on average, and a compound carries its elements' errors in proportion.", "A label such as O1 counts that element's sites, in the structure's order.", "The formation energy is relative to fcc Ag, orthorhombic S₈ and O₂ molecules.", "r²SCAN puts Cu's and Ag's filled d levels too high, so such a compound's gap is typically 0.8 to 1.5 eV too narrow, and can close."], "values": {"formation_energy_eV_per_atom": -1.022, "energy_above_hull_meV_per_atom": 60, "cohesive_energy_eV_per_atom": 3.89, "band_gap_eV": 2.63, "gap_is_direct": false, "least_direct_gap_eV": 3.11, "density_g_per_cm3": 4.26, "volume_Å3_per_atom": 13.89, "magnetic_order": "none", "dimensions_of_bonding": 3, "is_polar": false, "nearest_neighbours_Å": {"S–O": 1.45, "Ag–O": 2.41}, "neighbours": {"Ag": "6 O (2 at 2.41, 2 at 2.48 and 2 at 2.55 Å) [AgO₆ octahedron, angles 78 to 114°]", "S": "4 O (3 at 1.45 and 1 at 1.61 Å)", "O1": "2 S at 1.61 Å (180° apart)", "O2": "1 S at 1.45 Å and 2 Ag at 2.48 Å", "O3": "1 S at 1.45 Å and 2 Ag at 2.41 and 2.55 Å"}, "shortest_distances_of_other_pairs_Å": {"Ag–Ag": 3.64}, "lowest_mixture_of_other_formulas": [{"formula": "Ag2SO4", "space_group": "Fddd", "share_of_atoms": 0.636, "formation_energy_eV_per_atom": -0.986, "structure_is_from": "the Materials Project"}, {"formula": "SO3", "space_group": "P2_1/c", "share_of_atoms": 0.364, "formation_energy_eV_per_atom": -1.117, "structure_is_from": "the Materials Project"}], "energy_above_that_mixture_meV_per_atom": 12}, "structure": {"cell": {"a": 7.019, "b": 9.334, "c": 4.738, "beta": 100.05}, "sites": [["Ag", "4g", 0, 0.3024, 0], ["S", "4i", 0.213, 0, 0.4194], ["O", "2c", 0, 0, 0.5], ["O", "4i", 0.3428, 0, 0.6938], ["O", "8j", 0.221, 0.1308, 0.256]], "relaxed_in": "r²SCAN", "before_relaxation": {"source": "a calculated one from the Alexandria database", "space_group": "C2/m", "cell": {"a": 7.157, "b": 9.504, "c": 4.845, "beta": 101.28}, "sites": [["Ag", "4g", 0, 0.3049, 0], ["S", "4i", 0.2095, 0, 0.4187], ["O", "2c", 0, 0, 0.5], ["O", "4i", 0.3422, 0, 0.6903], ["O", "8j", 0.2154, 0.1295, 0.2578]]}}, "notes_on_the_results": {"notes": ["Through its 6 O, Ag shares edges with 3 Ag, and corners with 6 S. Through its 4 O, S shares corners with 6 Ag and 1 S (S–O–S 180°).", "The crystal lies 60 meV per atom above another structure of this formula, one from the Materials Project in space group P-1. That structure has a formation energy of −1.082 eV per atom and 13.0 Å³ per atom, and is listed with 22 atoms in its primitive cell. On its own mesh of k-points, that structure's gap is 3.0 eV in r²SCAN. The Materials Project or the COD lists a sample in that space group.", "No moments survive from a start with parallel spins.", "The band gap is indirect, from the zone-boundary point k = (0, 0, 0.5) to Γ. The least direct gap lies at Γ. Here k is in the reciprocal axes of the conventional cell."]}, "run_times": {"relaxation_and_ground_state": ["The learned potential PET-MAD, first guess at the structure, which DFT may not use (11 atoms): 12 s on 4 vCPUs (Intel Xeon).", "r²SCAN single point, 2 runs (11 atoms): 11 s (75 k-points, spin-polarised) and 12 s (256 k-points) on 4 vCPUs (Intel Xeon).", "r²SCAN relaxation (11 atoms, 75 k-points, 9 steps): 16 s on 4 vCPUs (Intel Xeon).", "r²SCAN single point with band energies (11 atoms, 75 k-points, bands at 129 k-points): 8 s on 16 vCPUs (AMD EPYC).", "r²SCAN single point with band energies, 2 runs (11 atoms, 75 k-points): 6 s (bands at 10 k-points) and 9 s (bands at 20 k-points) on 4 vCPUs (Intel Xeon).", "Together these used 6.5 vCPU-minutes."]}}